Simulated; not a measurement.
{"material": "amorphous Al₅₆Si₃₄Ge₁₀ oxide", "family": "silicate glasses and oxynitrides", "design": {"base": "Al", "second": "Ge", "second_percent": 10, "third": "Si", "third_percent": 34, "fourth": null, "fourth_percent": 0, "nitrogen": 0}, "nominal_atomic_percent": {"Al": 20.59, "Ge": 3.68, "O": 63.24, "Si": 12.5}, "method": "One cell of this glass, which learned potentials quenched from the melt and DFT then relaxed. One cell's values scatter about the glass's. Springs kept the hot anions from pairing. So fast a quench leaves more disorder than a real glass has, and the composition may really crystallise or unmix. VASP then calculated the cells in r²SCAN+rVV10 at one k-point, without spin. A cell counts as relaxed if no force is over 0.15 eV/Å. A learned potential proposes how the ions follow a strain or a field, and directions in which it slides are pinned. That can leave one cell's modulus a fifth too high. The moduli are Voigt's averages, an upper bound. Neighbours are counted within 1.32 times the cation's usual distance to its three nearest anions, and their means are over the cations. The mean bond length averages each kind of bond's median. The formation energy is from the elements' crystals and molecules, whose runs had their own cutoff and k-meshes, with no correction. The electrons' responses are plain r²SCAN's. The spectrum is of independent electrons on a finer mesh, with the empty bands raised by HSE06's shift. Tauc's line is fitted where α is 30,000 to 200,000 per cm, and no gap is given where it ends well below the cells' lowest transitions. The index is at 633 nm, from ε∞ in a finite field, with that spectrum's dispersion.", "check_against_measurements": {"summary": "Against measurements on dense films and bulk glasses of oxides and oxynitrides, this method's mean error, and its root-mean-square error in a change, were: density 1% low and 5% (45 cases); Young's modulus 18% low and 21% (29 cases); index 1% high and 3% (34 cases); dielectric constant κ 3% low and 37% (76 cases); Tauc gap 13% low and 23% (31 cases, and 1 with no value). Over amorphous materials of all sorts, they were 1% high and 2% for 50 bond lengths, and 1% high and 13% for 53 coordination numbers. No formation energy or thermal conductivity was compared.", "properties": {"density": {"bar": "met", "least_change_taken_as_resolved": "12%"}, "Young's modulus": {"bar": "missed, with an error in a change of 21% (23% among films), against a bar of 11% and 64% for predicting no change", "least_change_taken_as_resolved": "26%"}, "refractive index": {"bar": "missed, with an error in a change of 4.1% among films, against a bar of 3.5% and 19% for predicting no change", "least_change_taken_as_resolved": "7%"}, "dielectric constant κ": {"bar": "missed, with an error in a change of 37% (45% among films), against a bar of 15% and 90% for predicting no change", "least_change_taken_as_resolved": "45%"}, "Tauc gap": {"bar": "missed, with an error in a change of 23%, against a bar of 9% and 39% for predicting no change", "least_change_taken_as_resolved": "26%"}, "mean bond length": {"bar": "missed, with an error in a change of 2.7% among films, against a bar of 2% and 22% for predicting no change", "least_change_taken_as_resolved": "4%"}, "mean coordination number": {"bar": "missed, with an error in a change of 13% (15% among films), against a bar of 10% and 69% for predicting no change", "least_change_taken_as_resolved": "17%"}}}, "atoms_in_the_cell": {"Al": 20, "Ge": 4, "O": 62, "Si": 12}, "density_g_per_cm3": 2.865, "youngs_modulus_gpa": 92.209, "mean_coordination": 4.222, "mean_bond_length_angstrom": 1.733, "formation_energy_ev_per_atom": -2.899, "bulk_modulus_gpa": 68.444, "shear_modulus_gpa": 36.147, "failures": [], "structure_from_the_learned_potential": {"cubic_cell_side_angstrom": 10.784, "positions_angstrom": {"Al": [[1.438, 2.632, 6.337], [6.826, 7.396, 1.488], [0.717, 5.185, 4.403], [4.571, 8.528, 3.424], [7.871, 9.536, 7.622], [0.02, 0.737, 3.909], [6.574, 4.03, 8.24], [7.113, 1.689, 1.298], [2.295, 7.873, 1.65], [6.199, 9.995, 0.888], [5.034, 0.819, 3.265], [10.014, 6.409, 2.166], [0.427, 7.298, 6.318], [0.468, 1.05, 9.494], [8.296, 6.538, 4.153], [10.346, 0.47, 7.118], [3.426, 4.636, 9.671], [0.327, 9.744, 1.304], [7.967, 0.906, 9.247], [1.176, 8.403, 3.887]], "Ge": [[3.029, 2.139, 8.946], [5.521, 5.787, 5.116], [4.537, 2.944, 5.428], [2.054, 9.364, 7.733]], "O": [[3.145, 6.434, 1.671], [1.808, 4.778, 0.157], [8.693, 9.674, 9.145], [7.153, 5.395, 4.728], [5.473, 6.135, 6.853], [0.726, 10.084, 3.027], [1.345, 1.963, 8.105], [9.075, 10.136, 6.493], [8.717, 2.294, 1.324], [6.911, 0.167, 7.962], [9.898, 5.839, 3.878], [0.626, 10.323, 8.223], [0.788, 4.056, 5.672], [8.321, 8.221, 4.642], [3.849, 1.351, 2.066], [1.537, 7.772, 7.522], [4.564, 10.177, 0.246], [8.909, 7.07, 9.492], [7.4, 8.648, 0.34], [7.209, 0.499, 10.761], [4.464, 1.213, 8.639], [5.135, 7.215, 4.292], [2.99, 3.767, 8.247], [5.465, 2.177, 4.214], [2.746, 10.123, 6.282], [5.682, 8.621, 2.082], [3.201, 9.37, 9.014], [10.534, 4.986, 9.106], [5.385, 4.793, 9.282], [0.153, 1.967, 2.687], [9.241, 10.718, 4.031], [7.283, 8.075, 7.068], [3.62, 2.968, 10.527], [8.027, 4.941, 8.165], [9.986, 8.701, 0.493], [3.631, 6.329, 9.935], [4.834, 8.756, 6.699], [2.263, 0.78, 10.087], [0.605, 7.639, 2.283], [6.005, 6.263, 0.538], [1.276, 4.863, 2.786], [2.013, 9.306, 0.603], [0.115, 2.863, 10.751], [5.651, 2.995, 6.912], [4.626, 10.112, 4.315], [0.011, 8.819, 5.25], [10.096, 5.295, 0.874], [3.029, 2.203, 5.788], [6.917, 2.341, 8.744], [5.206, 0.623, 6.356], [10.658, 0.517, 0.451], [5.707, 7.563, 9.0], [3.635, 3.962, 2.021], [2.836, 8.553, 3.186], [5.861, 2.843, 1.129], [9.63, 1.268, 8.596], [9.859, 6.529, 7.037], [1.338, 6.809, 4.884], [0.316, 1.223, 5.679], [8.246, 6.86, 2.352], [6.428, 0.365, 2.294], [4.28, 4.596, 4.943]], "Si": [[4.356, 10.118, 5.972], [8.789, 8.493, 10.248], [2.464, 5.001, 1.749], [10.26, 1.967, 1.244], [0.188, 4.536, 10.586], [9.256, 9.439, 4.97], [4.28, 2.686, 1.271], [5.241, 6.323, 9.937], [5.794, 1.43, 7.704], [5.789, 7.627, 7.387], [9.303, 5.881, 8.411], [3.123, 10.155, 10.415]]}}, "structure_relaxed_by_dft": {"cubic_cell_side_angstrom": 10.776, "positions_angstrom": {"Al": [[1.431, 2.629, 6.335], [6.821, 7.393, 1.497], [0.714, 5.176, 4.4], [4.57, 8.524, 3.424], [7.861, 9.524, 7.603], [0.032, 0.741, 3.909], [6.568, 4.015, 8.24], [7.117, 1.688, 1.298], [2.295, 7.863, 1.647], [6.206, 9.989, 0.89], [5.027, 0.822, 3.26], [10.006, 6.408, 2.167], [0.43, 7.287, 6.312], [0.464, 1.048, 9.493], [8.291, 6.529, 4.156], [10.336, 0.479, 7.115], [3.425, 4.64, 9.653], [0.334, 9.738, 1.306], [7.962, 0.893, 9.237], [1.178, 8.4, 3.887]], "Ge": [[3.017, 2.146, 8.935], [5.511, 5.781, 5.121], [4.529, 2.938, 5.429], [2.048, 9.353, 7.73]], "O": [[3.145, 6.424, 1.674], [1.808, 4.777, 0.152], [8.676, 9.671, 9.132], [7.149, 5.388, 4.745], [5.436, 6.139, 6.855], [0.731, 10.076, 3.03], [1.332, 1.963, 8.098], [9.069, 10.135, 6.487], [8.723, 2.285, 1.341], [6.899, 0.16, 7.95], [9.89, 5.826, 3.873], [0.62, 10.313, 8.22], [0.778, 4.053, 5.674], [8.33, 8.214, 4.637], [3.841, 1.342, 2.057], [1.538, 7.754, 7.521], [4.573, 10.168, 0.242], [8.901, 7.067, 9.479], [7.4, 8.64, 0.347], [7.216, 0.495, 10.757], [4.454, 1.217, 8.633], [5.151, 7.213, 4.285], [2.978, 3.776, 8.228], [5.455, 2.189, 4.197], [2.729, 10.118, 6.268], [5.675, 8.619, 2.079], [3.204, 9.364, 9.007], [10.521, 4.982, 9.095], [5.377, 4.787, 9.273], [0.185, 1.97, 2.687], [9.242, 10.72, 4.022], [7.269, 8.064, 7.044], [3.613, 2.971, 10.513], [8.009, 4.941, 8.156], [9.989, 8.702, 0.483], [3.633, 6.335, 9.932], [4.816, 8.76, 6.698], [2.26, 0.778, 10.08], [0.601, 7.638, 2.281], [6.011, 6.252, 0.544], [1.275, 4.844, 2.788], [2.017, 9.297, 0.606], [0.119, 2.862, 10.741], [5.653, 2.998, 6.911], [4.616, 10.112, 4.306], [0.021, 8.817, 5.255], [10.091, 5.289, 0.879], [3.019, 2.194, 5.785], [6.917, 2.332, 8.745], [5.194, 0.633, 6.345], [10.657, 0.516, 0.453], [5.714, 7.563, 8.999], [3.633, 3.95, 2.019], [2.837, 8.539, 3.188], [5.861, 2.835, 1.114], [9.617, 1.266, 8.595], [9.848, 6.52, 7.022], [1.332, 6.803, 4.872], [0.319, 1.223, 5.678], [8.243, 6.858, 2.356], [6.427, 0.37, 2.298], [4.26, 4.596, 4.946]], "Si": [[4.341, 10.119, 5.962], [8.786, 8.49, 10.237], [2.461, 4.99, 1.75], [10.269, 1.965, 1.249], [0.19, 4.535, 10.575], [9.258, 9.439, 4.966], [4.277, 2.681, 1.26], [5.245, 6.32, 9.933], [5.79, 1.429, 7.701], [5.772, 7.629, 7.383], [9.29, 5.876, 8.398], [3.126, 10.149, 10.411]]}}, "run_times": ["melt and quench on the learned potential PET-MAD-S 1.6 (with VASP's single points, to correct its pressure), 6 runs (98 to 103 atoms): 8,351 to 9,295 s each on 4 vCPUs (AMD EPYC).", "r²SCAN+rVV10 relaxation in VASP, 6 runs (98 to 103 atoms): 321 to 1,082 s each on 16 vCPUs (AMD EPYC, Intel Xeon).", "r²SCAN response to a field in VASP, 4 runs (98 atoms): 865 to 1,101 s each on 16 vCPUs (AMD EPYC, Intel Xeon).", "r²SCAN+rVV10 force constants in VASP, 4 runs (98 atoms): 638 to 1,530 s each on 16 vCPUs (AMD EPYC, Intel Xeon).", "r²SCAN+rVV10 elastic constants in VASP, 6 runs (98 to 103 atoms): 1,384 to 1,999 s each on 16 vCPUs (AMD EPYC, Intel Xeon).", "HSE06 levels in VASP, 4 runs (98 atoms): 103 to 191 s each on 16 vCPUs (AMD EPYC, Intel Xeon).", "r²SCAN optical spectrum in VASP, 4 runs (98 atoms): 522 to 730 s each on 16 vCPUs (AMD EPYC)."]}